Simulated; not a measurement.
{"material": "amorphous Zr₀.₆La₀.₄O₁.₈ on Si₃Ge", "family": "amorphous insulators on silicon, germanium and other cubic channels", "design": {"channel": "Si3Ge", "host": "Zr", "guest": "La", "share": 0.4, "nitrogen": 0}, "what": "one cell of amorphous Zr₀.₆La₀.₄O₁.₈", "formula": "La14Zr21O63", "method": "Quenched from the melt with the learned potential PET-MAD, which also gave the vibrations, and relaxed with its cell in r²SCAN (our DFT code). The gap with vibrations is from one snapshot, so its difference from the gap at rest is noisy. A gap is at Γ. It passes over one filled level for every 20 anions, and up to as many empty ones that are spread over fewer than ten atoms. The optical permittivity is from r²SCAN in VASP.", "check_against_measurements": {"summary": "This method failed its check, against internal photoemission from one group on 12 channels and photoemission from seven groups on silicon. Between channels, a change in the insulator's conduction edge over the channel's valence edge was 0.68 eV off (root mean square), where 0.5 was allowed and predicting no change gives 0.70. A change of insulator was 0.69 eV off for electrons, against 0.64, and 0.87 for holes, against 0.92. Without silica, both were about twice as far off as predicting no change. Against internal photoemission, the conduction edges of insulators other than silica lay 0.5 eV too low on silicon, on average, and 0.5 eV too high on germanium. Barriers for holes were 0.7 eV too high on average, and Al₂O₃'s and HfO₂'s on silicon 0.9 to 2.3 eV too high. Nine of the alloy channels weren't compared, SiGe among them. The channel's gap, which the barrier for electrons subtracts, is unchecked, as are the density, the permittivity and the bonds.", "properties": {}}, "caveats": ["By our own rule, a cell is partly crystallised if its cations' strongest Bragg peak is over half a perfect crystal's. Glassy ones have 0.15 to 0.4 of it, and some lie between.", "The hybrid's gaps of these glasses can miss those of real films by about 2 eV either way. Silica's is 9.9 eV against a measured 8.9 (Afanas'ev and Stesmans, 2000)."], "quench_ps": 13.8, "partly_crystallised": false, "density_g_cm3": 5.841, "optical_permittivity_zz": 4.472, "gap_ev": {"r2scan": 4.067, "hse06": 5.12, "dielectric_dependent_pbe0": 5.636, "dielectric_dependent_pbe0_with_vibrations": 5.236}, "cations": {"La": {"anions_around": 7.714, "median_bond_angstrom": 2.529}, "Zr": {"anions_around": 6.238, "median_bond_angstrom": 2.111}}, "largest_force_left_ev_angstrom": 0.024, "structure_from_learned_potential": {"lattice_angstrom": [[11.12, 0.0, 0.0], [0.0, 11.12, 0.0], [0.0, 0.0, 11.12]], "sites_fractional": [["La", 0.0763, 0.1708, 0.9229], ["O", 0.6058, 0.6975, 0.9102], ["O", 0.289, 0.5538, 0.8577], ["O", 0.9016, 0.9485, 0.3059], ["La", 0.3181, 0.9824, 0.763], ["Zr", 0.5284, 0.8652, 0.9432], ["Zr", 0.8266, 0.5646, 0.5076], ["Zr", 0.8067, 0.9152, 0.4561], ["O", 0.4285, 0.7962, 0.5994], ["O", 0.8911, 0.4883, 0.9247], ["O", 0.4785, 0.3757, 0.558], ["Zr", 0.4896, 0.4746, 0.4108], ["O", 0.6792, 0.1633, 0.9778], ["O", 0.64, 0.5815, 0.4298], ["O", 0.9571, 0.2317, 0.3595], ["Zr", 0.4998, 0.2056, 0.9596], ["Zr", 0.0305, 0.09, 0.6096], ["O", 0.4997, 0.0957, 0.1423], ["La", 0.2794, 0.3557, 0.7134], ["Zr", 0.8051, 0.2405, 0.4657], ["O", 0.6574, 0.8802, 0.0759], ["O", 0.7092, 0.1679, 0.3262], ["O", 0.1837, 0.9168, 0.1791], ["O", 0.8994, 0.538, 0.1964], ["Zr", 0.5757, 0.7986, 0.2228], ["La", 0.2098, 0.8551, 0.4872], ["O", 0.6153, 0.3754, 0.8834], ["O", 0.8146, 0.7917, 0.7747], ["Zr", 0.7775, 0.3465, 0.9861], ["La", 0.7585, 0.0775, 0.7596], ["La", 0.9601, 0.7274, 0.2695], ["O", 0.3419, 0.567, 0.3894], ["O", 0.116, 0.7006, 0.1099], ["O", 0.4216, 0.8494, 0.1054], ["La", 0.4847, 0.5285, 0.9863], ["La", 0.0619, 0.0869, 0.2544], ["O", 0.8011, 0.4145, 0.3912], ["Zr", 0.7106, 0.5275, 0.2402], ["O", 0.9819, 0.0398, 0.061], ["O", 0.6056, 0.9388, 0.801], ["La", 0.6256, 0.7332, 0.6915], ["O", 0.1475, 0.692, 0.377], ["O", 0.483, 0.116, 0.4071], ["O", 0.9525, 0.6211, 0.6469], ["O", 0.1106, 0.3691, 0.8353], ["Zr", 0.9745, 0.3823, 0.2593], ["Zr", 0.5916, 0.3925, 0.7004], ["O", 0.6901, 0.503, 0.0633], ["O", 0.7081, 0.2661, 0.6298], ["O", 0.9923, 0.5093, 0.4332], ["O", 0.9971, 0.8937, 0.5533], ["O", 0.3517, 0.0229, 0.5525], ["Zr", 0.1741, 0.5083, 0.4498], ["O", 0.2267, 0.3223, 0.5113], ["Zr", 0.3244, 0.0197, 0.0985], ["La", 0.1156, 0.5394, 0.9692], ["O", 0.4316, 0.0303, 0.9357], ["O", 0.3868, 0.7912, 0.8492], ["O", 0.9629, 0.0134, 0.7637], ["O", 0.874, 0.2498, 0.8597], ["O", 0.2698, 0.1372, 0.2542], ["O", 0.4504, 0.2519, 0.7862], ["O", 0.9587, 0.2557, 0.5967], ["O", 0.4882, 0.5572, 0.7253], ["O", 0.2275, 0.5494, 0.6195], ["Zr", 0.3284, 0.6692, 0.7222], ["O", 0.1453, 0.0683, 0.4574], ["La", 0.8041, 0.6838, 0.9766], ["La", 0.2979, 0.6914, 0.2166], ["O", 0.5143, 0.6246, 0.1978], ["La", 0.9338, 0.41, 0.7311], ["O", 0.7364, 0.7063, 0.221], ["Zr", 0.3038, 0.1739, 0.4374], ["O", 0.0385, 0.7426, 0.8852], ["O", 0.732, 0.5137, 0.6598], ["O", 0.4241, 0.8367, 0.3484], ["Zr", 0.0722, 0.8639, 0.0248], ["O", 0.8329, 0.7349, 0.4566], ["O", 0.1568, 0.4202, 0.2872], ["Zr", 0.9825, 0.7862, 0.7122], ["O", 0.6571, 0.9103, 0.5698], ["O", 0.2907, 0.1965, 0.0221], ["O", 0.9063, 0.8252, 0.0876], ["O", 0.2895, 0.4969, 0.0958], ["O", 0.6528, 0.9192, 0.3394], ["O", 0.5935, 0.3935, 0.2846], ["O", 0.3857, 0.318, 0.3249], ["La", 0.7769, 0.0357, 0.1427], ["O", 0.4694, 0.328, 0.0904], ["O", 0.8391, 0.0711, 0.545], ["Zr", 0.5031, 0.937, 0.4756], ["O", 0.1887, 0.8038, 0.6869], ["O", 0.0882, 0.2906, 0.1228], ["Zr", 0.5401, 0.2176, 0.2669], ["O", 0.1988, 0.9795, 0.949], ["O", 0.8408, 0.2993, 0.1432], ["Zr", 0.2764, 0.3271, 0.1627], ["O", 0.1741, 0.1394, 0.7173]]}, "structure_after_r2scan": {"lattice_angstrom": [[11.37, 0.12, 0.001], [0.12, 10.679, 0.167], [0.001, 0.167, 11.402]], "sites_fractional": [["La", 0.0768, 0.1742, 0.918], ["O", 0.6201, 0.6992, 0.9132], ["O", 0.2886, 0.537, 0.85], ["O", 0.8999, 0.9437, 0.3052], ["La", 0.3246, 0.9851, 0.7668], ["Zr", 0.5338, 0.8692, 0.9479], ["Zr", 0.8193, 0.5766, 0.5053], ["Zr", 0.7781, 0.9388, 0.4379], ["O", 0.4339, 0.7864, 0.6033], ["O", 0.885, 0.4855, 0.9251], ["O", 0.4793, 0.3876, 0.5547], ["Zr", 0.4877, 0.4765, 0.399], ["O", 0.6765, 0.1622, 0.9954], ["O", 0.6362, 0.5823, 0.4221], ["O", 0.9594, 0.233, 0.3519], ["Zr", 0.5057, 0.2097, 0.959], ["Zr", 0.0392, 0.0873, 0.6103], ["O", 0.4864, 0.1005, 0.1499], ["La", 0.2748, 0.3568, 0.7089], ["Zr", 0.8168, 0.2454, 0.4685], ["O", 0.6542, 0.8812, 0.0791], ["O", 0.7204, 0.1407, 0.3513], ["O", 0.1875, 0.9114, 0.1729], ["O", 0.8935, 0.537, 0.1885], ["Zr", 0.5676, 0.7945, 0.2247], ["La", 0.2142, 0.8366, 0.5029], ["O", 0.6203, 0.3703, 0.8786], ["O", 0.8133, 0.8224, 0.7742], ["Zr", 0.7757, 0.3402, 0.9861], ["La", 0.765, 0.0624, 0.7493], ["La", 0.9585, 0.724, 0.2762], ["O", 0.3326, 0.559, 0.3799], ["O", 0.1065, 0.694, 0.1115], ["O", 0.424, 0.8428, 0.1044], ["La", 0.4848, 0.5339, 0.9741], ["La", 0.0655, 0.0713, 0.2665], ["O", 0.8044, 0.4221, 0.3904], ["Zr", 0.7074, 0.5216, 0.2427], ["O", 0.9975, 0.0459, 0.0666], ["O", 0.5974, 0.9507, 0.8035], ["La", 0.6303, 0.7367, 0.7032], ["O", 0.1461, 0.7005, 0.3684], ["O", 0.4797, 0.113, 0.4174], ["O", 0.936, 0.6297, 0.6528], ["O", 0.1006, 0.3752, 0.8196], ["Zr", 0.9797, 0.3772, 0.2363], ["Zr", 0.5871, 0.3891, 0.6963], ["O", 0.6881, 0.4928, 0.0686], ["O", 0.7134, 0.266, 0.6262], ["O", 0.9887, 0.5348, 0.4347], ["O", 0.0264, 0.8908, 0.569], ["O", 0.3462, 0.0169, 0.5529], ["Zr", 0.168, 0.5081, 0.4441], ["O", 0.2305, 0.3235, 0.5097], ["Zr", 0.3208, 0.0219, 0.0971], ["La", 0.1153, 0.5311, 0.9675], ["O", 0.4299, 0.0346, 0.9421], ["O", 0.4044, 0.7797, 0.8547], ["O", 0.9743, 0.01, 0.765], ["O", 0.8681, 0.2388, 0.8608], ["O", 0.2614, 0.1373, 0.2539], ["O", 0.4497, 0.2574, 0.7864], ["O", 0.9609, 0.261, 0.5902], ["O", 0.4951, 0.5555, 0.739], ["O", 0.2334, 0.5679, 0.6041], ["Zr", 0.3332, 0.6668, 0.7277], ["O", 0.1479, 0.0684, 0.4583], ["La", 0.8064, 0.6805, 0.9925], ["La", 0.2914, 0.693, 0.2135], ["O", 0.5171, 0.6119, 0.2124], ["La", 0.918, 0.4132, 0.7329], ["O", 0.7333, 0.7067, 0.2228], ["Zr", 0.3015, 0.1735, 0.4315], ["O", 0.0331, 0.7419, 0.8902], ["O", 0.7237, 0.5207, 0.6526], ["O", 0.4165, 0.8302, 0.3496], ["Zr", 0.0735, 0.8629, 0.0256], ["O", 0.8227, 0.7537, 0.4557], ["O", 0.1535, 0.4103, 0.2891], ["Zr", 0.9798, 0.7963, 0.7222], ["O", 0.6495, 0.9189, 0.569], ["O", 0.2793, 0.2002, 0.0261], ["O", 0.9053, 0.8342, 0.0867], ["O", 0.2905, 0.5087, 0.0924], ["O", 0.6299, 0.9183, 0.3394], ["O", 0.6019, 0.3744, 0.2925], ["O", 0.3922, 0.3128, 0.3154], ["La", 0.7954, 0.0302, 0.129], ["O", 0.4605, 0.339, 0.0725], ["O", 0.8515, 0.0629, 0.5474], ["Zr", 0.4927, 0.9238, 0.4795], ["O", 0.2055, 0.8091, 0.7087], ["O", 0.0914, 0.3328, 0.0956], ["Zr", 0.5505, 0.1971, 0.2801], ["O", 0.2021, 0.9748, 0.9477], ["O", 0.8518, 0.2774, 0.1357], ["Zr", 0.2817, 0.332, 0.159], ["O", 0.1766, 0.1411, 0.717]]}, "run_times": ["r²SCAN and HSE06 on the channel's crystal in our DFT code (8 atoms): 120 s on 16 vCPUs (Intel Xeon).", "melt, quench and vibrations of the glass with PET-MAD, 6 runs (98 atoms): 708 to 824 s each on 4 vCPUs (Intel Xeon).", "r²SCAN relaxation of the glass in our DFT code, 6 runs (98 atoms): 171 to 575 s each on 16 vCPUs (AMD EPYC, Intel Xeon).", "levels of the glass in our DFT code, once with HSE06 and twice with dielectric-dependent PBE0, 6 runs (98 atoms): 228 to 655 s each on 16 vCPUs (AMD EPYC, Intel Xeon).", "melt and quench of the insulator on the channel with PET-MAD, 10 runs (216 atoms): 676 to 1,160 s each on 16 vCPUs (AMD EPYC, Intel Xeon).", "r²SCAN relaxation of the stack in our DFT code, 10 runs (216 atoms): 149 to 598 s each on 16 vCPUs (AMD EPYC, Intel Xeon)."]}